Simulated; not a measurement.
{"material": "amorphous Si₅₄La₄₀Zr₆ oxide", "nominal_atomic_percent": {"La": 14.29, "O": 64.29, "Si": 19.29, "Zr": 2.14}, "how_its_cells_were_made": "The learned potential PET-MAD-S 1.6 cooled 6 melts of about 98 atoms (starting temperature 3700 to 4100 K) at 82 to 91 K/ps, with its pressure corrected to DFT's, to 45% of their starting temperature, and then to 300 K in a few ps. VASP, in r²SCAN+rVV10 without spin, then relaxed each glass's atoms and volume at 0 K. Springs kept the hot anions from pairing. So fast a quench leaves more disorder than a real glass has, and the composition may really crystallise or unmix.", "cell": "Number 1 of 6. One cell's values scatter about the glass's.", "atoms_in_the_cell": {"La": 14, "O": 63, "Si": 19, "Zr": 2}, "structure": {"method": "A learned potential's quench, last relaxed in r²SCAN+rVV10 by our DFT code.", "cubic_cell_side_angstrom": 11.226, "positions_angstrom": {"La": [[3.34, 8.61, 5.67], [0.93, 3.61, 4.05], [6.88, 10.93, 5.08], [10.2, 1.9, 6.88], [5.54, 3.07, 3.34], [8.95, 6.0, 4.07], [10.33, 10.29, 4.15], [7.19, 10.81, 1.26], [5.64, 7.06, 2.77], [2.27, 8.99, 0.84], [7.8, 4.06, 0.89], [5.35, 5.29, 8.81], [6.47, 0.84, 8.9], [0.06, 5.81, 11.17]], "O": [[9.18, 2.85, 10.31], [0.76, 7.39, 1.59], [4.43, 7.61, 9.54], [5.25, 3.01, 7.9], [9.62, 3.61, 4.35], [2.88, 11.12, 2.28], [10.48, 3.73, 1.45], [9.81, 4.38, 8.29], [9.83, 6.79, 9.09], [8.32, 0.38, 10.53], [1.98, 2.09, 8.93], [4.51, 9.26, 3.36], [7.41, 8.37, 1.75], [3.83, 2.08, 1.19], [8.03, 11.13, 7.38], [2.34, 5.32, 5.78], [9.78, 9.32, 8.43], [5.42, 0.49, 2.97], [8.94, 6.28, 6.55], [5.37, 4.16, 1.06], [10.53, 10.8, 6.41], [5.67, 6.33, 7.0], [8.85, 6.2, 0.9], [4.34, 8.05, 0.84], [1.49, 8.51, 3.87], [0.33, 6.03, 7.32], [1.15, 1.26, 4.91], [1.35, 2.06, 1.81], [10.51, 0.95, 8.96], [2.66, 7.65, 7.62], [0.34, 5.88, 3.72], [6.99, 4.97, 2.97], [8.63, 9.17, 5.9], [3.82, 3.59, 10.22], [8.85, 8.47, 10.77], [6.53, 7.04, 11.0], [0.63, 3.59, 6.45], [2.18, 11.0, 6.93], [7.47, 4.63, 9.66], [5.84, 1.86, 5.51], [4.3, 0.28, 8.78], [5.63, 9.2, 6.16], [7.12, 7.28, 4.51], [7.51, 7.98, 8.47], [10.36, 1.57, 2.91], [6.04, 2.07, 10.96], [8.07, 2.54, 7.96], [8.86, 1.22, 4.97], [10.18, 8.03, 3.45], [3.52, 11.15, 4.79], [2.47, 9.39, 9.69], [1.9, 7.05, 10.28], [5.92, 9.7, 10.71], [4.12, 6.61, 4.49], [4.81, 4.19, 5.56], [2.16, 0.27, 11.14], [3.31, 2.14, 6.17], [3.27, 4.22, 3.57], [8.27, 10.57, 3.2], [1.23, 4.02, 10.62], [10.57, 1.12, 0.39], [7.81, 2.29, 2.67], [2.43, 4.61, 8.3]], "Si": [[8.53, 3.63, 9.0], [0.46, 7.43, 3.23], [2.53, 1.11, 1.21], [10.96, 2.2, 1.5], [4.82, 2.74, 6.4], [5.33, 8.22, 10.78], [8.92, 8.18, 9.17], [3.65, 5.13, 4.86], [2.29, 3.52, 9.55], [2.78, 7.87, 9.19], [2.46, 0.81, 5.72], [9.05, 2.22, 3.73], [4.13, 10.81, 3.31], [9.66, 1.23, 10.26], [9.25, 10.1, 7.11], [4.76, 2.96, 0.17], [9.98, 5.9, 7.7], [7.96, 7.51, 0.53], [1.42, 4.86, 7.03]], "Zr": [[6.94, 7.71, 6.47], [2.46, 0.14, 8.96]]}}, "density": {"method": "The volume that VASP's r²SCAN+rVV10 gave after the learned potential's quench.", "known_error": "It was 4% from the measured density (root mean square) in 45 oxide glasses and dense films.", "g_per_cm3": 4.31}, "thermal_conductivity": {"method": "Calculated by the harmonic theory of Allen and Feldman, in r²SCAN+rVV10 without spin, by our plane-wave PAW DFT code. That relaxed the cell's atoms again at its volume, to 0.003 eV/Å, and found its force constants by perturbation theory, at 500 eV and Γ. They were interpolated to 4×4×4 wavevectors, with the long-ranged forces of the Born charges. A mode's diffusivity sums its couplings to the others by the heat flux, and we gave that sum's delta function a Gaussian's standard deviation of 1.2 meV, which is four spacings of the lower half of the modes. The modes have Bose–Einstein statistics, and the structure is frozen at every temperature. Anharmonicity, the long free paths of sound waves, any electrons' heat and a film's interfaces are left out.", "known_error": "It usually reads low, and it failed its check on films. For about 55 bulk oxide glasses at room temperature, it gave a median 0.8 of the measured value, and 0.65 to 1.1 for eight in ten. About a quarter of those were measured as diffusivities, which we multiplied by our own heat capacities. For 19 oxide and nitride films the median was 0.8 too, but that range was 0.5 to 1.6, and it predicted the changes between one laboratory's films no better than assuming none. In–Zn and In–Ga–Zn oxides read 0.45 to 0.75, and no oxide of Hf or Zr could be checked. Other temperatures are nearly unchecked, and the cold values can be much lower still, as Si₃N₄'s was at 100 K.", "cautions": ["Some of these results are doubtful; see the notes after them."], "at_300_k_w_per_m_k": 0.628, "along_x_y_and_z_at_300_k_w_per_m_k": [0.603, 0.583, 0.698], "by_temperature_w_per_m_k": {"100 K": 0.354, "150 K": 0.461, "200 K": 0.536, "250 K": 0.588, "300 K": 0.628, "400 K": 0.681, "500 K": 0.714, "600 K": 0.735}, "notes_on_the_results": {"cautions": ["In this cell, some interpolated modes away from Γ are imaginary, and are left out."]}}, "dielectric_response": {"method": "Perturbation theory in r²SCAN+rVV10 by our DFT code, on a shifted 2×2×2 mesh, with the ions' part from the harmonic modes at Γ. One soft mode can dominate that part in a cell.", "known_error": "These weren't themselves checked against measurements. In 356 oxide cells both constants were a median 2% above those of a method in VASP, whose static constant erred by about 25% against measured oxides. That one was 1.6 to 1.8 times too high for five of nine films with much La or Zr, and only 0.4 to 0.6 of the four highest measured constants, those of Nb₂O₅, SrTa₂O₆, LaLuO₃ and a bismuth borate.", "electronic_dielectric_constant": 3.14, "static_dielectric_constant": 13.6, "mean_born_charges_e": {"La": 4.01, "O": -2.01, "Si": 3.22, "Zr": 4.62}}, "run_times": ["r²SCAN+rVV10 relaxation, perturbation theory with a field and Allen–Feldman sums in our DFT code (98 atoms): 500 s on 16 vCPUs (AMD EPYC)."]}